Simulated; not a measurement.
{"formula": "Ca2Cu2AsP", "space_group": "P-6m2", "property": "band gap", "method": {"name": "HSE06, without phonons or spin–orbit coupling, but for the values that name the coupling", "program": "dft", "known_error": "In our tests on 80 compounds of Cu or Ag, HSE06 missed the measured gap by 0.35 eV on average, and was usually too narrow."}, "notes": ["HSE06's band edges were sought on its k-mesh, at points where the ground state's bands lie at or near their edges, and where its own levels pointed to a narrower gap. So a place that symmetry doesn't fix is usually taken from those bands, and is only rough.", "The change that spin–orbit coupling makes to the gap is from HSE06 made self-consistent with it.", "Coordinates of k are in the reciprocal axes of the conventional cell."], "caution": "The crystal's structure or ground state is in some doubt; see the notes after the results.", "values": {"band_gap_eV": 0.44, "gap_type": "indirect", "valence_top_at": "Γ", "conduction_bottom_at": "near k = (0.5, 0, 0.31)", "least_direct_gap_eV": 1.3, "least_direct_gap_at": "Γ", "band_gap_with_spin_orbit_eV": 0.41, "least_direct_gap_with_spin_orbit_eV": 1.27}, "structure": {"cell": {"a": 4.086, "c": 7.917}, "sites": [["Ca", "2g", 0, 0, 0.2461], ["Cu", "1c", "1/3", "2/3", 0], ["Cu", "1f", "2/3", "1/3", 0.5], ["As", "1d", "1/3", "2/3", 0.5], ["P", "1e", "2/3", "1/3", 0]], "relaxed_in": "r²SCAN", "starting_structure": "a calculated one from the Open Quantum Materials Database"}, "ground_state": {"method": "r²SCAN", "program": "dft", "energy_above_hull_meV_per_atom": 8, "band_gap_eV": 0.0, "magnetic_order": "none"}, "notes_on_the_results": {"notes": ["The remaining notes are on the crystal's structure and ground state.", "The ground state's bands, in r²SCAN, touch or overlap only slightly, and that functional can close a real gap."]}, "run_times": {"this_property": ["HSE06 single point with band energies (6 atoms, 196 k-points, bands at 4 k-points): 26 s on 16 vCPUs (AMD EPYC).", "r²SCAN+SOC single point with band energies (6 atoms, 320 k-points, with a search for the band edges over many further k-points): 8 s on 16 vCPUs (AMD EPYC).", "HSE06+SOC single point with band energies (6 atoms, 196 k-points, bands at 1 k-point): 2.4 min on 16 vCPUs (AMD EPYC).", "Together these used 47 vCPU-minutes."]}}